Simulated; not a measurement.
{"formula": "LiAg3Cl6", "space_group": "Cmmm", "property": "band gap", "method": {"name": "HSE06, without phonons or spin–orbit coupling", "program": "dft", "known_error": "In our tests HSE06 closed several narrow gaps, of up to 0.3 eV, and an optical one of 0.75 eV. A zero can also be false where the real crystal has a lower symmetry."}, "notes": ["The calculation keeps the crystal's symmetry, so it could miss a gap that needs orbitals or charges to order, or atoms to pair."], "caution": "The crystal's structure or ground state is in some doubt; see the notes after the results.", "values": {"band_gap_eV": 0.0}, "structure": {"cell": {"a": 9.329, "b": 13.047, "c": 3.953}, "sites": [["Li", "2a", 0, 0, 0], ["Ag", "2b", 0.5, 0, 0], ["Ag", "4f", 0.25, 0.25, 0.5], ["Cl", "4j", 0, 0.1433, 0.5], ["Cl", "8p", 0.1837, 0.3741, 0]], "relaxed_in": "r²SCAN", "starting_structure": "a calculated one from the Alexandria database"}, "ground_state": {"method": "r²SCAN", "program": "dft", "energy_above_hull_meV_per_atom": 71, "band_gap_eV": 0.0, "magnetic_order": "none"}, "notes_on_the_results": {"notes": ["The bands touch, cross or nearly do, so any gap is under 0.05 eV.", "The band edges aren't followed once the gap has closed, so how far the bands overlap or have crossed is unknown.", "The remaining notes are on the crystal's structure and ground state.", "By the formula's charges, there are holes on its Ag or its anions, which r²SCAN may spread too far. So the real crystal may have moments or a gap, as most other salts with such holes do in our calculations."]}, "run_times": {"this_property": ["HSE06 single point with band energies (10 atoms, 64 k-points, bands at 9 k-points): 25 s on 16 vCPUs (Intel Xeon).", "HSE06 single point (10 atoms, 64 k-points): 24 s on 16 vCPUs (Intel Xeon).", "Together these used 13 vCPU-minutes."]}}